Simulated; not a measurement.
{"formula": "CoPt2Zn", "space_group": "Cmmm", "property": "altermagnetism and spin splitting", "method": {"name": "r²SCAN", "program": "dft", "known_error": "Its classing of a given order agreed with a second analysis for all 137 antiferromagnets in our tests, so it is as sure as the calculated order and structure."}, "notes": ["The values leave out spin–orbit coupling.", "The remaining notes are on the crystal's structure and ground state.", "r²SCAN puts the magnetic metals Cr, Fe and Co too low in energy beside many of their compounds, so one that has been made can seem unstable, most of all where that element is among its competing phases.", "r²SCAN can give a metal moments that are too large, or that the real one lacks, and can choose the wrong order."], "structure": {"cell": {"a": 5.588, "b": 7.115, "c": 2.78}, "sites": [["Co", "2a", 0, 0, 0], ["Pt", "4f", 0.25, 0.25, 0.5], ["Zn", "2b", 0.5, 0, 0]], "relaxed_in": "r²SCAN", "starting_structure": "a calculated one from the Alexandria database"}, "values": {"is_altermagnet": false, "largest_spin_moment_within_a_sphere_μB": 2.18}, "ground_state": {"method": "r²SCAN", "program": "dft", "energy_above_hull_meV_per_atom": 24, "magnetic_order": "antiferromagnetic"}, "notes_on_the_results": {"notes": ["In the calculated order, spins are parallel out to 2.78 Å, and opposed in all of the Co–Co pairs at 4.52 Å and in all at 5.31 Å. The real crystal's pattern can be another.", "It isn't an altermagnet, since a translation takes one spin's atoms to the other's, which makes the two spins' bands the same at every k-point. None of the orders that were searched is one."]}}